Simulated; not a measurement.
{"material": "amorphous SiO₂/largely crystalline HfO₂ with an oxide layer of 50% Mg and 50% Y", "family": "dipole layers between amorphous silica and largely crystalline hafnia", "design": {"dopant": "Mg", "codopant": "Y", "share": 50}, "added_cations_1e14_per_cm2": {"Mg": 3.63, "Y": 3.63}, "method": "Learned potentials made this structure. NEP89 quenched the two films, and PET-MAD relaxed them, and then, with every mass set to 25 u, melted the middle of the stack at 5000 K, held it at 3200 K for 4.5 ps, cooled it to 1400 K in 9 ps and then to 100 K, and relaxed it. r²SCAN at 500 eV (PAW, Γ point, dipole correction) then relaxed it for up to 12 steps, towards 0.12 eV/Å. Atoms tagged 0 stayed where the potentials put them, and those tagged 2 moved as one body. The undoped stacks' and crystalline oxides' values were calculated beforehand in the DFT code, with the same PAW files. A threshold shift is the vacuum step of a blank, which is the same stack with a layer of HfO₂, less this stack's.", "check_against_measurements": "This method missed its check: for six elements, differences between mean shifts were 0.32 V off, where 0.25 was allowed and predicting no change gives 0.44. That supports a large change's direction, and not its size. The other quantities are unchecked. Measured with Y alone, in other stacks: −0.14 V for 0.1 nm of its oxide, and −0.22 V for 0.7 nm (Zheng et al., IEEE Transactions on Electron Devices, 2022).", "limits": "There is no silicon channel, gate metal or fixed charge, and the layer was put at the interface by hand. The potentials have no explicit long-range electrostatics. PET-MAD's energies favour large dipoles more than r²SCAN's do, so it probably exaggerates differences between layers. The slab's free faces can set its gap. The melt's height is fixed by an assumed volume for each oxide, which the added thickness mostly repeats.", "note": "This is one small glass. Its step scatters from glass to glass by 0.6 to 1.2 V, depending on the layer, so only the mean of many is a prediction. A state's shares are as the DFT code divides it among the atoms, and another division would give other shares.", "zero_of_the_shifts": "The blank only adds HfO₂ to HfO₂, which should shift nothing, yet its vacuum step lies 0.26 ± 0.05 V from that of the stack with no layer, for an unknown cause. So the zero of these shifts is unsure by about that much, and those from the blank were mostly more negative than the measured ones.", "threshold_shift_of_all_cells_V": {"mean": -0.422, "standard_error": 0.072, "cells": 128, "mean_from_the_stack_with_no_layer": -0.158}, "r2SCAN": {"vacuum_step_hafnia_less_silica_eV": -1.111, "slab_gap_eV": 4.2, "highest_filled_state_shares": {"O": 0.95, "Si": 0.0, "Hf": 0.05, "Y": 0.0, "Mg": 0.0}, "lowest_empty_state_shares": {"O": 0.54, "Si": 0.02, "Hf": 0.3, "Y": 0.1, "Mg": 0.04}, "threshold_shift_V": -0.714, "largest_force_left_eV_per_angstrom": 0.114, "dopants": {"Mg": {"effective_coordination_number": 4.39, "oxygen_bond_angstrom": 1.992, "share_of_its_oxygens_on_Si": 0.27, "share_of_its_oxygens_on_Hf": 0.6}, "Y": {"effective_coordination_number": 5.7, "oxygen_bond_angstrom": 2.269, "share_of_its_oxygens_on_Si": 0.28, "share_of_its_oxygens_on_Hf": 0.67}}, "Si_O_Si_bridges": 46, "oxygens_on_one_Si": 5, "O_O_bonds": 0}, "structure_from_the_learned_potentials": {"cell_angstrom": [10.5, 10.5, 28.0], "elements": "O Si O O O O O O Si Si O O O Si O O O Si O O Si O O O Si Si O Si Si Si Si O O O O O O Si Si O Si O Si O O O O O Si Si O O O Si O O O Si O O Si O Si O O Si Si O O O O O Hf O O O Hf O O O O O O O O O Hf O Hf O O O O O O O Hf O O O O O Hf O Hf O O O Hf O Hf Hf Hf O O O Hf O Hf Hf O O O Hf Hf O Hf O Hf O O Hf O O O Hf O Hf Hf Hf O Hf O O Y O O O Mg O O O Mg Y O Mg O O O Y Y Mg", "tags": "110000110001111101010001101100011000100010010101110001001001010101101000212111222211222212122122111221111212222212121111211221222122111112122111111111111111111111", "positions_angstrom": [[1.335, 4.098, 11.232], [0.683, 1.253, 9.112], [7.84, 9.416, 5.513], [8.157, 5.403, 7.302], [1.144, 0.239, 5.759], [3.814, 4.537, 5.5], [8.472, 9.612, 12.032], [6.564, 0.994, 9.637], [5.002, 1.686, 6.035], [2.759, 5.348, 6.463], [5.724, 2.92, 5.289], [6.038, 5.012, 11.992], [5.557, 9.142, 10.31], [4.513, 9.061, 12.647], [9.45, 3.759, 12.305], [7.058, 7.317, 11.468], [7.448, 3.324, 8.81], [10.231, 3.778, 10.882], [1.737, 1.59, 7.882], [4.164, 9.289, 14.243], [8.158, 5.497, 5.674], [0.932, 2.723, 5.561], [3.029, 6.828, 5.881], [9.43, 4.724, 9.756], [9.972, 8.891, 11.746], [9.995, 9.21, 8.565], [10.191, 8.632, 10.144], [2.275, 3.303, 12.297], [6.322, 9.556, 6.079], [4.019, 7.942, 6.497], [8.679, 4.283, 8.352], [5.179, 5.969, 9.898], [0.633, 9.947, 12.291], [1.177, 5.092, 6.361], [6.14, 9.698, 7.697], [0.122, 8.522, 5.516], [3.312, 9.858, 11.888], [4.744, 5.787, 8.359], [5.435, 4.437, 5.744], [9.903, 0.354, 8.615], [5.662, 6.5, 11.368], [5.652, 0.36, 5.418], [0.051, 3.935, 6.139], [4.594, 7.436, 12.233], [9.838, 3.474, 7.534], [5.222, 3.16, 10.035], [8.956, 8.503, 7.552], [1.68, 0.379, 10.062], [1.943, 0.198, 11.633], [6.152, 2.382, 8.944], [4.578, 7.365, 7.933], [5.369, 8.294, 5.665], [9.338, 4.465, 5.185], [7.065, 8.942, 11.259], [8.583, 6.984, 5.274], [2.973, 9.179, 6.406], [10.462, 2.37, 10.044], [1.333, 9.26, 6.363], [5.412, 1.902, 7.58], [2.069, 1.682, 12.277], [9.041, 8.372, 5.931], [6.093, 9.632, 12.56], [1.845, 1.586, 6.262], [7.806, 9.264, 9.75], [5.596, 4.886, 7.306], [5.385, 3.51, 11.617], [6.44, 9.936, 9.214], [3.397, 1.702, 5.852], [0.923, 1.402, 15.41], [3.217, 5.222, 8.045], [0.969, 8.95, 7.92], [6.674, 5.241, 5.045], [6.453, 7.611, 22.529], [5.698, 7.549, 16.331], [10.41, 5.872, 22.902], [3.693, 0.369, 17.186], [3.758, 4.252, 15.088], [6.585, 0.868, 17.792], [2.352, 9.369, 22.949], [5.156, 9.36, 22.898], [2.67, 4.113, 21.125], [10.451, 4.124, 20.939], [4.53, 4.961, 16.938], [1.069, 2.341, 18.532], [2.352, 5.863, 22.943], [7.926, 0.614, 21.138], [6.452, 0.612, 22.525], [7.598, 9.365, 22.955], [1.641, 6.298, 16.459], [10.457, 0.616, 20.942], [4.018, 5.86, 19.341], [10.402, 2.376, 22.893], [2.676, 0.614, 21.134], [8.913, 9.387, 14.865], [5.207, 7.606, 20.94], [7.929, 7.618, 21.144], [2.213, 1.999, 16.844], [7.984, 5.864, 14.656], [9.114, 0.405, 17.021], [5.199, 4.11, 20.932], [2.346, 2.368, 22.944], [2.017, 3.961, 16.367], [5.02, 0.587, 18.801], [6.498, 8.803, 18.577], [5.242, 4.344, 18.721], [10.459, 7.63, 20.949], [3.041, 6.154, 14.979], [7.923, 4.12, 21.132], [3.79, 5.863, 21.416], [7.593, 2.365, 22.944], [9.041, 5.868, 21.428], [1.202, 4.117, 22.522], [0.037, 10.121, 15.825], [5.205, 0.607, 20.937], [3.951, 9.313, 19.295], [5.155, 5.856, 22.894], [4.871, 7.522, 18.505], [1.995, 3.81, 13.789], [8.177, 7.495, 18.801], [9.456, 7.272, 14.712], [5.151, 2.364, 22.891], [6.475, 0.52, 15.157], [9.649, 3.652, 16.868], [1.208, 7.618, 22.532], [1.203, 0.617, 22.527], [5.756, 4.572, 14.728], [3.792, 9.364, 21.421], [7.598, 5.861, 22.953], [9.036, 2.369, 21.419], [3.782, 2.27, 15.473], [10.408, 9.376, 22.913], [3.786, 2.364, 21.414], [0.664, 8.185, 15.85], [9.059, 5.765, 19.313], [4.319, 2.467, 19.079], [10.359, 4.144, 18.666], [0.177, 5.763, 15.159], [6.448, 4.113, 22.52], [10.116, 0.687, 18.866], [9.045, 9.369, 21.433], [2.677, 7.616, 21.137], [6.593, 5.679, 16.208], [9.06, 2.343, 19.258], [6.819, 4.006, 17.453], [7.53, 0.88, 13.364], [3.876, 3.612, 12.187], [1.032, 5.643, 18.192], [6.464, 6.207, 18.542], [2.58, 9.365, 17.924], [9.171, 9.334, 19.283], [8.42, 7.462, 16.828], [9.958, 7.652, 12.797], [7.484, 4.197, 13.425], [10.477, 3.603, 14.751], [6.39, 2.571, 12.454], [4.03, 7.73, 15.371], [8.414, 2.583, 14.542], [3.154, 7.708, 17.207], [1.045, 10.379, 17.629], [7.877, 2.324, 16.685], [7.238, 9.49, 16.528], [4.541, 0.517, 15.291]]}, "structure_after_r2SCAN": {"cell_angstrom": [10.5, 10.5, 28.0], "elements": "O Si O O O O O O Si Si O O O Si O O O Si O O Si O O O Si Si O Si Si Si Si O O O O O O Si Si O Si O Si O O O O O Si Si O O O Si O O O Si O O Si O Si O O Si Si O O O O O Hf O O O Hf O O O O O O O O O Hf O Hf O O O O O O O Hf O O O O O Hf O Hf O O O Hf O Hf Hf Hf O O O Hf O Hf Hf O O O Hf Hf O Hf O Hf O O Hf O O O Hf O Hf Hf Hf O Hf O O Y O O O Mg O O O Mg Y O Mg O O O Y Y Mg", "tags": "110000110001111101010001101100011000100010010101110001001001010101101000212111222211222212122122111221111212222212121111211221222122111112122111111111111111111111", "positions_angstrom": [[1.446, 4.007, 11.088], [0.702, 1.209, 9.097], [7.84, 9.416, 5.513], [8.157, 5.403, 7.302], [1.144, 0.239, 5.759], [3.814, 4.537, 5.5], [8.577, 9.451, 11.964], [6.563, 0.97, 9.632], [5.002, 1.686, 6.035], [2.759, 5.348, 6.463], [5.724, 2.92, 5.289], [6.155, 4.877, 11.884], [5.635, 9.022, 10.252], [4.602, 8.918, 12.489], [9.557, 3.7, 12.241], [7.184, 7.182, 11.337], [7.448, 3.324, 8.81], [10.313, 3.741, 10.816], [1.737, 1.59, 7.882], [4.206, 9.118, 14.065], [8.158, 5.497, 5.674], [0.932, 2.723, 5.561], [3.029, 6.828, 5.881], [9.473, 4.698, 9.737], [10.076, 8.746, 11.693], [9.995, 9.21, 8.565], [10.242, 8.55, 10.086], [2.343, 3.173, 12.159], [6.322, 9.556, 6.079], [4.019, 7.942, 6.497], [8.679, 4.283, 8.352], [5.233, 5.901, 9.863], [0.745, 9.807, 12.243], [1.177, 5.092, 6.361], [6.14, 9.698, 7.697], [0.122, 8.522, 5.516], [3.403, 9.698, 11.707], [4.744, 5.787, 8.359], [5.435, 4.437, 5.744], [9.903, 0.354, 8.615], [5.785, 6.37, 11.308], [5.652, 0.36, 5.418], [0.051, 3.935, 6.139], [4.715, 7.282, 12.168], [9.838, 3.474, 7.534], [5.174, 3.11, 9.988], [8.956, 8.503, 7.552], [1.681, 0.252, 9.976], [2.033, 0.052, 11.522], [6.161, 2.361, 8.932], [4.578, 7.365, 7.933], [5.369, 8.294, 5.665], [9.338, 4.465, 5.185], [7.175, 8.811, 11.174], [8.583, 6.984, 5.274], [2.973, 9.179, 6.406], [10.481, 2.308, 10.032], [1.333, 9.26, 6.363], [5.412, 1.902, 7.58], [2.236, 1.549, 12.099], [9.041, 8.372, 5.931], [6.192, 9.467, 12.467], [1.845, 1.586, 6.262], [7.874, 9.278, 9.695], [5.596, 4.886, 7.306], [5.438, 3.406, 11.565], [6.473, 9.916, 9.204], [3.397, 1.702, 5.852], [0.942, 1.189, 15.165], [3.217, 5.222, 8.045], [0.969, 8.95, 7.92], [6.674, 5.241, 5.045], [6.416, 7.286, 22.213], [5.738, 7.286, 16.031], [10.372, 5.547, 22.586], [3.713, 0.078, 16.885], [3.812, 4.019, 14.812], [6.596, 0.575, 17.566], [2.314, 9.044, 22.634], [5.119, 9.035, 22.583], [2.633, 3.788, 20.81], [10.413, 3.799, 20.623], [4.537, 4.751, 16.658], [1.051, 2.078, 18.252], [2.315, 5.538, 22.628], [7.888, 0.289, 20.822], [6.414, 0.286, 22.21], [7.56, 9.04, 22.64], [1.717, 5.988, 16.23], [10.419, 0.29, 20.626], [3.997, 5.556, 19.037], [10.365, 2.051, 22.577], [2.638, 0.288, 20.818], [8.939, 9.124, 14.653], [5.169, 7.28, 20.625], [7.891, 7.293, 20.829], [2.248, 1.76, 16.592], [8.045, 5.61, 14.446], [9.146, 0.147, 16.741], [5.162, 3.785, 20.617], [2.308, 2.042, 22.628], [2.088, 3.73, 16.165], [5.003, 0.271, 18.508], [6.48, 8.513, 18.303], [5.2, 4.036, 18.421], [10.421, 7.304, 20.634], [3.076, 5.894, 14.673], [7.885, 3.794, 20.817], [3.753, 5.537, 21.1], [7.556, 2.04, 22.628], [9.003, 5.543, 21.113], [1.165, 3.792, 22.206], [0.086, 9.878, 15.546], [5.168, 0.282, 20.622], [3.915, 9.001, 18.986], [5.118, 5.531, 22.578], [4.865, 7.216, 18.211], [1.974, 3.602, 13.637], [8.165, 7.205, 18.532], [9.507, 7.018, 14.56], [5.114, 2.038, 22.576], [6.542, 0.346, 14.974], [9.629, 3.428, 16.623], [1.171, 7.293, 22.216], [1.165, 0.292, 22.211], [5.82, 4.316, 14.498], [3.754, 9.039, 21.105], [7.561, 5.536, 22.638], [8.998, 2.043, 21.103], [3.813, 2.037, 15.219], [10.37, 9.051, 22.597], [3.749, 2.039, 21.099], [0.708, 7.943, 15.648], [9.034, 5.457, 19.009], [4.264, 2.151, 18.76], [10.368, 3.886, 18.4], [0.226, 5.517, 14.968], [6.411, 3.787, 22.205], [10.13, 0.406, 18.565], [9.007, 9.043, 21.117], [2.639, 7.291, 20.822], [6.632, 5.428, 15.98], [9.036, 2.034, 18.95], [6.776, 3.702, 17.197], [7.604, 0.718, 13.204], [3.956, 3.546, 12.218], [1.047, 5.381, 17.962], [6.464, 5.912, 18.248], [2.586, 9.07, 17.576], [9.148, 9.036, 18.969], [8.442, 7.186, 16.565], [10.084, 7.459, 12.657], [7.581, 3.996, 13.268], [10.477, 3.373, 14.558], [6.455, 2.413, 12.297], [4.073, 7.461, 15.065], [8.454, 2.367, 14.335], [3.194, 7.414, 16.903], [1.085, 10.144, 17.344], [7.885, 2.049, 16.48], [7.281, 9.238, 16.29], [4.606, 0.316, 15.071]]}, "run_times": ["melt and quench of 2 cells with the learned potential PET-MAD, 64 runs (162 atoms): 3,751 to 5,517 s each on 4 vCPUs (AMD EPYC).", "r²SCAN relaxation, 128 runs (162 atoms): 134 to 1,151 s each on 16 vCPUs (AMD EPYC, Intel Xeon).", "HSE06 single point, 4 runs (162 atoms): 426 to 586 s each on 16 vCPUs (AMD EPYC)."]}